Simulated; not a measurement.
{"formula": "C14H8N2O4", "space_group": "Pc", "property": "band gap", "method": {"name": "HSE06, without phonons or spin–orbit coupling, but for the values that name the coupling", "program": "dft", "known_error": ""}, "notes": ["Coordinates of k are in the reciprocal axes of the conventional cell."], "values": {"band_gap_eV": 3.75, "gap_type": "direct", "valence_top_at": "zone-boundary point k = (0.5, 0, 0)", "conduction_bottom_at": "zone-boundary point k = (0.5, 0, 0)", "least_direct_gap_eV": 3.75, "band_gap_with_spin_orbit_eV": 3.75}, "structure": {"cell": {"a": 12.748, "b": 6.171, "c": 7.097, "beta": 96.13}, "sites": [["C", "2a", 0, 0.0135, 0], ["C", "2a", 0.0314, 0.3607, 0.4292], ["C", "2a", 0.1079, 0.0367, 0.0406], ["C", "2a", 0.1381, 0.3218, 0.4752], ["C", "2a", 0.3801, 0.1592, 0.1885], ["C", "2a", 0.4893, 0.2265, 0.2639], ["C", "2a", 0.5027, 0.4363, 0.3374], ["C", "2a", 0.5757, 0.0883, 0.2549], ["C", "2a", 0.6021, 0.487, 0.9063], ["C", "2a", 0.6741, 0.1685, 0.321], ["C", "2a", 0.6868, 0.3755, 0.397], ["C", "2a", 0.7795, 0.0684, 0.3233], ["C", "2a", 0.7997, 0.41, 0.4598], ["C", "2a", 0.961, 0.1899, 0.4442], ["H", "2a", 0.0037, 0.5188, 0.3809], ["H", "2a", 0.1432, 0.1901, 0.0866], ["H", "2a", 0.1961, 0.4493, 0.4675], ["H", "2a", 0.2906, 0.0822, 0.5959], ["H", "2a", 0.4334, 0.462, 0.8379], ["H", "2a", 0.565, 0.0728, 0.6951], ["H", "2a", 0.6134, 0.3253, 0.9637], ["H", "2a", 0.9477, 0.149, 0.0141], ["O", "2a", 0.3086, 0.2921, 0.1673], ["O", "2a", 0.3705, 0.0478, 0.648], ["O", "2a", 0.8017, 0.1077, 0.7644], ["O", "2a", 0.8411, 0.4393, 0.0472], ["N", "2a", 0.1758, 0.127, 0.5305], ["N", "2a", 0.8521, 0.2228, 0.4054]], "relaxed_in": "r²SCAN+rVV10", "starting_structure": "a measured one from the Crystallography Open Database"}, "ground_state": {"method": "r²SCAN+rVV10", "program": "dft", "energy_above_hull_meV_per_atom": 229, "band_gap_eV": 2.89, "magnetic_order": "none"}, "notes_on_the_results": {"notes": ["Spin–orbit coupling doesn't change the gap in r²SCAN on this structure, and so is taken not to change HSE06's.", "The remaining notes are on the crystal's structure and ground state.", "Its volume ends 9% smaller than in the measured structure from which it began. The calculation leaves out thermal and zero-point expansion."]}, "run_times": {"this_property": ["HSE06 single point with band energies (56 atoms, 18 k-points, bands at 6 k-points): 25 s on 16 vCPUs (AMD EPYC).", "r²SCAN single point, 2 runs (56 atoms): 5 s (18 k-points) and 13 s (72 k-points) on 16 vCPUs (AMD EPYC).", "r²SCAN single point with band energies, 2 runs (56 atoms, 18 k-points): 6 s (bands at 5 k-points) and 16 s (bands at 57 k-points) on 16 vCPUs (AMD EPYC).", "r²SCAN+SOC single point with band energies (56 atoms, 18 k-points, with a search for the band edges over many further k-points): 79 s on 16 vCPUs (AMD EPYC).", "Together these used 38 vCPU-minutes.", "Of these, the runs added for a study of the band edges with spin–orbit coupling (methods run: r²SCAN, r²SCAN+SOC) used 32 vCPU-minutes.", "A calculation may also rest on runs that weren't added for it."]}}